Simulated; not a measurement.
{"formula": "Ru2HfSi", "space_group": "P4/mmm", "property": "electric field gradients and quadrupole couplings", "method": {"name": "r²SCAN", "program": "dft", "known_error": "In our tests on 74 crystals, 83 quadrupole couplings of various elements lay typically 10% from the measured ones, and within 25% four times in five, though small ones can be far off."}, "notes": ["The gradients are for atoms at rest. Vzz is the tensor's principal value of largest size. A coupling is the size of eQVzz/h, for the isotope's tabulated quadrupole moment Q (Stone, IAEA, INDC(NDS)-0833, 2021).", "Spin–orbit coupling is left out, which can move the gradients at and beside Hf. In our tests it moved some heavy elements' by next to nothing, and Bi's in Bi₂Se₃ by over half."], "caution": "Some of these results are doubtful; see the notes after them.", "structure": {"cell": {"a": 4.279, "c": 3.173}, "sites": [["Ru", "2e", 0, 0.5, 0.5], ["Hf", "1a", 0, 0, 0], ["Si", "1c", 0.5, 0.5, 0]], "relaxed_in": "r²SCAN", "starting_structure": "a calculated one from the Open Quantum Materials Database"}, "values": {"sites": {"Ru": {"Vzz_1e21_V_per_m2": 4.51, "asymmetry": 0.92, "isotope": "101Ru", "quadrupole_coupling_size_MHz": 50.2, "highest_NQR_line_MHz": 13.4}, "Hf": {"Vzz_1e21_V_per_m2": -6.35, "asymmetry": 0.0, "Vzz_axis": "along c", "isotope": "177Hf", "quadrupole_coupling_size_MHz": 518, "highest_NQR_line_MHz": 111}, "Si": {"Vzz_1e21_V_per_m2": 2.16, "asymmetry": 0.0}}}, "ground_state": {"method": "r²SCAN", "program": "dft", "energy_above_hull_meV_per_atom": 70, "magnetic_order": "none"}, "notes_on_the_results": {"notes": ["At Ru and Si, a coarser mesh of k-points may change the gradient by up to a quarter, or by 0.04 × 10²¹ V/m² where it is small.", "Where the asymmetry is near 1, Vzz's sign and axis say little.", "The remaining notes are on the crystal's structure and ground state.", "The crystal lies 70 meV per atom above another structure of this formula, one from the Materials Project in space group Fm-3m."]}, "run_times": {"this_property": ["r²SCAN single point with electric field gradients (4 atoms, 16,900 k-points): 30 s on 16 vCPUs (Intel Xeon).", "r²SCAN single point with electric field gradients (4 atoms, 6,664 k-points): 31 s on 4 vCPUs (Intel Xeon).", "Together these used 10 vCPU-minutes."]}}